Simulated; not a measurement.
{"formula": "Mn2Zr3Se8", "space_group": "C2/m", "property": "dielectric response", "method": {"name": "r²SCAN+rVV10 finite displacements for the vibrations and the Born charges, by forces and Berry phases, and PBEsol+U (U = 3.9 eV on Mn) perturbation theory for the electronic permittivity, at 0 K, in its magnetic order", "program": "dft", "known_error": "In our tests on magnetic insulators, nearly all with a U, PBEsol's electronic permittivity on its own structures was typically 17% above the measured one (17 crystals, whose mean errors ran from 5 to 40%), and in CrN, where it stood in as it does here, both permittivities were about 35% above those of one measured film."}, "notes": ["The indices and the reflectance, at normal incidence, hold well below the gap and above the vibrations, and the polarisability is by Clausius and Mossotti's relation. A single permittivity is a mean over directions, and the single index and the reflectance follow from the mean electronic permittivity. The principal indices are listed lowest first, and the birefringence is their spread.", "Tensors have x along a and y in the plane of a and b, and a Born tensor is that of the atom at its site's listed position, with a row for each direction of the field. An element's sites are numbered in the structure's order.", "The listed frequencies are harmonic, at Γ and transverse, with each degenerate set given once. Stability away from Γ wasn't calculated.", "The remaining notes are on the crystal's structure and ground state.", "Without a U, the gap in r²SCAN+rVV10 of a compound with moments on an open d shell can be several times too narrow.", "r²SCAN+rVV10 can choose the wrong magnetic order, or give one to a crystal that really has none."], "caution": "Some of these results are doubtful; see the notes after them.", "values": {"static_permittivity": 36.2, "electronic_permittivity": 12.1, "ionic_permittivity": 24.1, "refractive_index": 3.48, "principal_refractive_indices": [3.253, 3.468, 3.7], "birefringence": 0.446, "reflectance_below_the_gap": 0.306, "electronic_polarisability_Å3_per_formula_unit": 59.4, "static_permittivity_tensor": [[25.3, 0, -5.7], [0, 37.3, 0], [-5.7, 0, 46.0]], "electronic_permittivity_tensor": [[11.0, 0, -0.6], [0, 13.7, 0], [-0.6, 0, 11.6]], "born_charges_e": [{"site": "Mn", "mean": 2.73, "tensor": [[3.82, 0, 0.53], [0, 2.6, 0], [0.46, 0, 1.77]]}, {"site": "Zr1", "mean": 6.31, "tensor": [[3.78, 0, -0.75], [0, 5.43, 0], [-0.15, 0, 9.71]]}, {"site": "Zr2", "mean": 4.93, "tensor": [[4.17, 0, -0.79], [0, 7.15, 0], [-1.04, 0, 3.46]]}, {"site": "Se1", "mean": -2.86, "tensor": [[-2.53, 0, 1.14], [0, -3.09, 0], [1.07, 0, -2.96]]}, {"site": "Se2", "mean": -2.46, "tensor": [[-2.09, 0, -0.3], [0, -4.09, 0], [-0.1, 0, -1.21]]}, {"site": "Se3", "mean": -2.74, "tensor": [[-2.63, -0.35, -0.1], [-0.25, -2.65, -1.43], [-0.16, -1.02, -2.96]]}], "infrared_active_frequencies_cm-1": [61, 70, 73, 84, 104, 106, 123, 136, 146, 147, 149, 157, 180, 181, 192, 193, 234, 250], "permittivity_that_each_adds": [3.9, 0.13, 1.38, 1.93, 3.75, 0.28, 5.45, 3.44, 0.0, 0.04, 0.58, 0.4, 0.61, 1.44, 0.49, 0.0, 0.2, 0.12], "other_optical_frequencies_cm-1": [56, 65, 70, 83, 85, 126, 136, 142, 148, 153, 157, 168, 168, 180, 190, 205, 213, 243], "highest_polar_longitudinal_frequency_cm-1": 261}, "structure": {"cell": {"a": 13.296, "b": 7.658, "c": 6.62, "beta": 110.38}, "sites": [["Mn", "4i", 0.2524, 0, 0.4919], ["Zr", "2a", 0, 0, 0], ["Zr", "4h", 0, 0.2607, 0.5], ["Se", "4i", 0.1245, 0, 0.7567], ["Se", "4i", 0.3741, 0, 0.2542], ["Se", "8j", 0.125, 0.2455, 0.2543]], "relaxed_in": "r²SCAN+rVV10", "starting_structure": "a calculated one from the Alexandria database"}, "ground_state": {"method": "r²SCAN+rVV10", "program": "dft", "energy_above_hull_meV_per_atom": 51, "magnetic_order": "antiferromagnetic"}, "notes_on_the_results": {"notes": ["Perturbation theory here doesn't take r²SCAN with spin, so the electronic permittivity is PBEsol+U's, on the same structure. HSE06 gave no electronic permittivity. The response to a field didn't converge with the k-points of our usual mesh, and no finer one was run. So PBEsol stood in for HSE06, with a U of 3.9 eV on Mn. In our tests PBEsol+U's value was 8 to 34% above HSE06's in seven magnets, and 81% in one with a narrow gap, so it doesn't compare well with another crystal's in HSE06.", "Of the 24.1 that the ions add to the mean permittivity, 5.45 comes from the vibration at 123 cm⁻¹ (kinetic energy 58% Se and 41% Zr), 3.90 from that at 61 cm⁻¹ (64% Zr and 30% Se) and 3.75 from that at 104 cm⁻¹ (54% Zr and 39% Se). The polar vibrations' mean frequency, weighted by what each adds and taken over inverse squares, is 96 cm⁻¹.", "The lowest optical vibration's kinetic energy is 46% Se, 35% Zr and 18% Mn, and the highest one's 61% Zr and 33% Se.", "With so narrow a gap the electronic permittivity can be far off.", "The structure's symmetry forbids piezoelectricity.", "For comparison, the crystal was relaxed again and calculated wholly in PBEsol, with a U of 3.9 eV on Mn, without dispersion forces. Its volume there is 1.2% smaller. Its gap on the k-mesh is then 0.53 eV. That gives a mean electronic permittivity of 12.27 and a static one of 41.2, with the lowest vibration at 52 cm⁻¹. That relaxation, and any run in PBEsol with phonons or Berry phases, count in this record's times, but not in its values.", "A separate calculation in HSE06, on the structure that is given, and free to go on to a finer k-mesh, gave a mean electronic permittivity of 9.06.", "The remaining notes are on the crystal's structure and ground state.", "The crystal's relaxation moved far from the starting structure."]}, "run_times": {"this_property": ["r²SCAN+rVV10 finite-difference Γ-point phonons with their ground state (26 atoms, 32 k-points, spin-polarised): 24 min on 16 vCPUs (Intel Xeon).", "r²SCAN+rVV10 single point with Berry-phase polarisation, 24 runs (26 atoms, 5×5×5 k-mesh, spin-polarised): 2.1 to 6.8 min each on 16 vCPUs (Intel Xeon), summing to 99 min.", "HSE06 single point (26 atoms, 12 k-points, spin-polarised): 83 s on 16 vCPUs (Intel Xeon).", "HSE06 DFPT permittivity and Born charges with their ground state (26 atoms, 12 k-points, spin-polarised): 77 min on 32 vCPUs (Intel Xeon).", "PBEsol+U single point (26 atoms, 18 k-points, spin-polarised): 46 s on 4 vCPUs (Intel Xeon).", "PBEsol+U single point, 3 runs (26 atoms, spin-polarised): from 24 s (60 k-points) to 44 s (96 k-points) on 16 vCPUs (Intel Xeon), summing to 1.8 min.", "PBEsol+U single point with band energies, 6 runs (26 atoms, 60 k-points, spin-polarised): from 41 s (bands at 15 k-points) to 88 s (bands at 86 k-points) on 16 vCPUs (Intel Xeon), summing to 6.0 min.", "PBEsol+U DFPT permittivity and Born charges with their ground state (26 atoms, 60 k-points, 200-point k-mesh for the density and further k-points of its own for the field's response, spin-polarised): 8.9 min on 32 vCPUs (Intel Xeon).", "PBEsol+U relaxation (26 atoms, 32 k-points, spin-polarised, 6 steps): 43 s on 16 vCPUs (Intel Xeon).", "PBEsol+U DFPT Γ-point phonons, permittivity and Born charges with their ground state (26 atoms, 60 k-points, 200-point k-mesh for the density and further k-points of its own for the field's response, spin-polarised): 12 min on 32 vCPUs (AMD EPYC).", "Together these used 88 vCPU-hours."]}}